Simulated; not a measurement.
{"series": "Capture at the levels of F_C–v_Si in 4H-SiC", "what_changes": "the charge", "about": "These values are gathered from the members' own records, and the series may have further members that aren't given here. A pair of members is compared in the methods that have both. The methods disagree on it if two put it in opposite orders, each by more than any stated margin, and it's otherwise too close to tell if one is within that margin. Signs are counted likewise. A percentage is null where the mean size is within the margin. Agreement between methods doesn't show that they're right.", "quantities": [{"quantity": "the level above the valence band, in eV", "methods_and_checks": ["DFT, in supercells of 120 to 224 sites, with the screened hybrid HSE06, r²SCAN with 1/ε∞ of exact exchange (DD-r²SCAN), the middle-range hybrid HISS and plain r²SCAN. Each has its own band edges and its own curves, along the line between the two charges' minima. A small v is a vacancy. HSE06's levels passed their lab check, missing 55 measured ones, mostly in Si, Ge and GaN, by 0.13 eV on average (10% of the gap), while HISS's and r²SCAN's failed it. HSE06's differences within a host missed by 0.14 eV, nearly their own mean size, its only three in oxides were about 0.4 eV too shallow, and no gate oxide or silicon nitride was checked."], "members": [{"member": "(+2/+1)", "note": "It lies on the hexagonal site of Si and the quasi-cubic site of C. Its own record has further notes.", "DD-r²SCAN": 0.95, "HISS": 1.24, "r²SCAN": 0.34}, {"member": "(+1/0)", "note": "It lies on the hexagonal site of Si and the quasi-cubic site of C. Its own record has further notes.", "HSE06": 1.75, "DD-r²SCAN": 1.91, "r²SCAN": 1.39}, {"member": "(0/-1)", "note": "It lies on the hexagonal site of C and the quasi-cubic site of Si. Its own record has further notes.", "HSE06": 2.04, "DD-r²SCAN": 2.22, "HISS": 2.4, "r²SCAN": 1.7}, {"member": "(-1/-2)", "note": "It lies on the hexagonal site of C and the quasi-cubic site of Si. Its own record has further notes.", "HSE06": 2.76, "DD-r²SCAN": 2.83, "HISS": 3.09, "r²SCAN": 2.32}, {"member": "(-2/-3)", "note": "It lies on the hexagonal site of Si and the quasi-cubic site of C. Its own record has further notes.", "HSE06": 2.86, "DD-r²SCAN": 3.06, "HISS": 3.27}]}, {"quantity": "the mean of the two charges' relaxation energies, in eV", "methods_and_checks": ["DFT, in supercells of 120 to 224 sites, with the screened hybrid HSE06, r²SCAN with 1/ε∞ of exact exchange (DD-r²SCAN), the middle-range hybrid HISS and plain r²SCAN. Each has its own band edges and its own curves, along the line between the two charges' minima. A small v is a vacancy. These missed their lab check: 20 in HSE06, mostly in GaN, were too large by 0.17 eV on average (53% of their mean), as an offset and not a factor, though changes within a host were good to 28%."], "members": [{"member": "(+2/+1)", "note": "It lies on the hexagonal site of Si and the quasi-cubic site of C. Its own record has further notes.", "HSE06": 0.27, "DD-r²SCAN": 0.28, "HISS": 0.3, "r²SCAN": 0.25}, {"member": "(+1/0)", "note": "It lies on the hexagonal site of Si and the quasi-cubic site of C. Its own record has further notes.", "HSE06": 0.36, "DD-r²SCAN": 0.38, "HISS": 0.43, "r²SCAN": 0.32}, {"member": "(0/-1)", "note": "It lies on the hexagonal site of C and the quasi-cubic site of Si. Its own record has further notes.", "HSE06": 0.37, "DD-r²SCAN": 0.4, "HISS": 0.46, "r²SCAN": 0.3}, {"member": "(-1/-2)", "note": "It lies on the hexagonal site of C and the quasi-cubic site of Si. Its own record has further notes.", "HSE06": 0.58, "DD-r²SCAN": 0.64, "HISS": 0.69, "r²SCAN": 0.54}, {"member": "(-2/-3)", "note": "It lies on the hexagonal site of Si and the quasi-cubic site of C. Its own record has further notes.", "HSE06": 0.41, "DD-r²SCAN": 0.44, "HISS": 0.5}]}, {"quantity": "the classical barrier to capturing an electron, in eV, where the level is in the gap and the curves give one under 2.5", "methods_and_checks": ["DFT, in supercells of 120 to 224 sites, with the screened hybrid HSE06, r²SCAN with 1/ε∞ of exact exchange (DD-r²SCAN), the middle-range hybrid HISS and plain r²SCAN. Each has its own band edges and its own curves, along the line between the two charges' minima. A small v is a vacancy. These missed their lab check: half of 16 in HSE06 were 0.12 to 2.3 eV where the measured activation energy is under 0.09, so a high one doesn't show that the real capture is slow."], "members": [{"member": "(+2/+1)", "note": "It lies on the hexagonal site of Si and the quasi-cubic site of C. Its own record has further notes. HSE06's is over 2.5."}, {"member": "(+1/0)", "note": "It lies on the hexagonal site of Si and the quasi-cubic site of C. Its own record has further notes. HSE06's, DD-r²SCAN's and HISS's rest on an extended curve."}, {"member": "(0/-1)", "note": "It lies on the hexagonal site of C and the quasi-cubic site of Si. Its own record has further notes."}, {"member": "(-1/-2)", "note": "It lies on the hexagonal site of C and the quasi-cubic site of Si. Its own record has further notes. DD-r²SCAN's and HISS's rest on an extended curve.", "HSE06": 0.01, "DD-r²SCAN": 0.02, "HISS": 0.0, "r²SCAN": 0.02}, {"member": "(-2/-3)", "note": "It lies on the hexagonal site of Si and the quasi-cubic site of C. Its own record has further notes.", "HSE06": 0.01, "DD-r²SCAN": 0.0, "HISS": 0.0, "r²SCAN": 0.05}]}, {"quantity": "the classical barrier to capturing a hole, in eV, where the level is in the gap and the curves give one under 2.5", "methods_and_checks": ["DFT, in supercells of 120 to 224 sites, with the screened hybrid HSE06, r²SCAN with 1/ε∞ of exact exchange (DD-r²SCAN), the middle-range hybrid HISS and plain r²SCAN. Each has its own band edges and its own curves, along the line between the two charges' minima. A small v is a vacancy. These missed their lab check: half of 16 in HSE06 were 0.12 to 2.3 eV where the measured activation energy is under 0.09, so a high one doesn't show that the real capture is slow."], "members": [{"member": "(+2/+1)", "note": "It lies on the hexagonal site of Si and the quasi-cubic site of C. Its own record has further notes.", "r²SCAN": 0.01}, {"member": "(+1/0)", "note": "It lies on the hexagonal site of Si and the quasi-cubic site of C. Its own record has further notes."}, {"member": "(0/-1)", "note": "It lies on the hexagonal site of C and the quasi-cubic site of Si. Its own record has further notes. HSE06's is 2.1 to over 2.5, by where the extension begins. HISS's rests on an extended curve. In HSE06 the range of the hole's barrier includes an extension from a point at which two orbitals seem to mix, which tends to be too high."}, {"member": "(-1/-2)", "note": "It lies on the hexagonal site of C and the quasi-cubic site of Si. Its own record has further notes. HSE06's is not found, as the level stops moving. HISS's rests on an extended curve."}, {"member": "(-2/-3)", "note": "It lies on the hexagonal site of Si and the quasi-cubic site of C. Its own record has further notes. HSE06's is over 2.5."}]}]}